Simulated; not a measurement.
{"formula": "Na5CaBr7", "space_group": "Cmcm", "property": "lattice thermal conductivity", "of": {"temperature_K": 600}, "method": {"name": "the phonons' Boltzmann equation with three-phonon, four-phonon and isotope scattering, and wave-like tunnelling between branches, on forces from r²SCAN+rVV10", "program": "The DFT code, phono3py 4.13 and FourPhonon 1.3, with our own scripts for the force constants", "known_error": "In our tests near 300 K, some in PBEsol, crystals that were too anharmonic for this method or had imaginary modes came out at 0.3 to 4 times the measured value."}, "notes": ["The crystal is taken as perfectly ordered, and any mixing of its elements on one kind of site, as in a solid solution, would usually lower the conductivity, and greatly if their masses differ widely.", "An element's sites are numbered in the order in which the structure lists them.", "Wavevectors q are in the reciprocal axes of the conventional cell.", "The remaining notes are on the crystal's structure and ground state.", "The gap of a halide in r²SCAN+rVV10 is typically 25 to 35% too narrow, by our tests."], "caution": "Some of these results are doubtful; see the notes after them.", "values": {"conductivity_W_per_m_K": null}, "structure": {"cell": {"a": 4.071, "b": 13.739, "c": 24.645}, "sites": [["Na", "4a", 0, 0, 0], ["Na", "8f", 0, 0.2776, 0.0709], ["Na", "8f", 0, 0.4573, 0.645], ["Ca", "4c", 0, 0.7917, 0.25], ["Br", "4c", 0, 0.4426, 0.25], ["Br", "8f", 0, 0.0909, 0.6105], ["Br", "8f", 0, 0.1913, 0.1787], ["Br", "8f", 0, 0.3635, 0.5375]], "relaxed_in": "r²SCAN+rVV10", "starting_structure": "a calculated one from the Alexandria database"}, "ground_state": {"method": "r²SCAN+rVV10", "program": "dft", "energy_above_hull_meV_per_atom": 16, "magnetic_order": "none"}, "notes_on_the_results": {"notes": ["The conductivity isn't settled, since in displacements as large as thermal motion's at 600 K the cubic forces are 40.3% of the harmonic ones, and we trust force constants of the lattice at rest only up to 30%. The fitted force constants give no imaginary phonon.", "Its phonons' widths are on average 21.6% of their frequencies, counting none as over 100%, where we trust this perturbation theory only up to 8%. Without four-phonon scattering, whose calculated rates are unsure once they are so high, the mean width would be 11.6%. The solution itself came to 0.47 W/(m K), as a mean over directions. That and the figures below may be far off, and count as no values. In our tests, crystals that were too anharmonic mostly came out at 0.4 to 0.9 times their measured conductivities, but CuI at 4 times. The force constants were fitted to the forces in 54 randomly displaced supercells, with Born charges found by perturbation theory with r²SCAN.", "By direction, the solution came to 0.57 W/(m K) along a, 0.43 along b and 0.41 along c.", "The heat capacity is 1.55 MJ/(m³ K). In displacements as large as classical thermal motion's, the cubic forces are 40% of the harmonic ones. The strongest bonds set that figure, which says little of a loosely held atom. Over all the modes, most of which carry little heat, the phonons' widths are on average 21.6% of their frequencies, and would be 11.6% without four-phonon scattering. Four-phonon collisions make 29% of the scattering of those that carry the heat.", "Half of the heat is carried by phonons below 38 cm⁻¹, and nine tenths below 93, in a spectrum that reaches 232. Half is carried by free paths of over 2.1 nm, in modes that hold 1.3% of the heat capacity. Half is carried by phonons that are faster than 1.6 km/s, and half by those that live longer than 1.4 ps. These medians follow whichever modes still carry the heat, so more scattering can raise them.", "By frequency, in steps of 20 cm⁻¹ from zero, the shares of the heat are 18, 34, 14, 18, 8 and 3%, with 4% above 120. By branch, counted from the lowest at each wavevector, the first 6 carry 5, 16, 7, 15, 4 and 4%, and the other 72 together 48%.", "These are the 8 modes with the largest shares of the heat on this mesh of 234 wavevectors, each with its number of equivalent wavevectors, its frequency, speed and lifetime, and their joint share: branch 4 at q = (1/13, 0, 0), ×2, 24 cm⁻¹, 3.5 km/s, 8.8 ps, 5.4%; branch 2 at q = (1/13, 1/3, 0), ×4, 19 cm⁻¹, 1.8 km/s, 14 ps, 4.3%; branch 2 at q = (1/13, 1/3, 1/3), ×8, 20 cm⁻¹, 1.7 km/s, 7.2 ps, 3.3%; branch 7 at q = (1/13, 1/3, 1/3), ×8, 38 cm⁻¹, 2.9 km/s, 2.0 ps, 2.8%; branch 4 at q = (0, 1/3, 0), ×2, 26 cm⁻¹, 2.8 km/s, 5.0 ps, 2.7%; branch 4 at q = (0, 0, 1/3), ×2, 15 cm⁻¹, 3.2 km/s, 7.7 ps, 2.6%; branch 2 at q = (0, 0, 1/3), ×2, 8 cm⁻¹, 1.8 km/s, 18 ps, 1.9%; branch 7 at q = (1/13, 1/3, 0), ×4, 37 cm⁻¹, 3.1 km/s, 1.7 ps, 1.5%. The modes nearest Γ also stand for the longer waves that the mesh misses, so their shares, and those of the lowest frequencies, depend on the mesh. The four-phonon rates are sampled at random, so the lifetime and share of a mode that is scattered mostly that way can be far off.", "It would be 21% higher without four-phonon scattering, the same with one isotope of each element, and the same by relaxation times, which treat every collision as resisting the flow. Tunnelling between modes gives 59% of it, or 0.28 W/(m K), which is left out of the shares of the heat above. Our own correction for the longest sound waves, which phono3py's mesh samples poorly, gives 5% of the conductivity. In grains of 100 nm, whose walls scatter every phonon, it is 0.46 W/(m K), or 98% as much. That includes 0.28 W/(m K) of tunnelling, which was calculated again with the walls' scattering added to the modes' widths. Of the heat in those grains, tunnelling aside, half is carried below 41 cm⁻¹ and nine tenths below 94, and the lowest three branches carry 27%. With tunnelling, the conductivity within such a grain is 0.55 W/(m K) along a, 0.42 along b and 0.40 along c. Tunnelling isn't calculated again for the mean values without four-phonon scattering and with one isotope of each element, but is held at 0.28 W/(m K).", "By the fitted force constants, the lowest optical mode at Γ is 8 cm⁻¹, moving the atoms mostly along b, with 78% of its kinetic energy on Br (37% on Br2 and 27% on Br4) and 15% on Na; and the lowest mode of the waves that double the cell, at q = (0, 0, 1/2), is 11 cm⁻¹, moving the atoms mostly along b, with 79% of its kinetic energy on Br (25% on Br2 and 24% on Br4) and 16% on Na. Under 40 cm⁻¹ the fit can be off by tens of cm⁻¹, and can hide a weak instability. A mode can be low because its atoms are heavy, so these shares needn't show which atom is held most loosely.", "At 600 K its phonons are strongly damped. Heat then also shifts their frequencies, which is left out, and can change the value by a third or more.", "In its harmonic spectrum, by frozen waves, a mode at Γ or on the zone's boundary is too soft, beside the calculation's noise, to be sure of its frequency or that it's real."]}, "run_times": {"this_property": ["Drawing of randomly displaced supercells: 2 s on 4 vCPUs (Intel Xeon).", "r²SCAN+rVV10 single point, 58 runs: from 6 s (78 atoms, 3 k-points) to 74 s (130 atoms, 3 k-points) on 16 vCPUs, summing to 18 min.", "r²SCAN DFPT permittivity and Born charges with their ground state (26 atoms, 20 k-points, further k-points of its own for the field's response): 40 s on 16 vCPUs (Intel Xeon).", "phono3py and FourPhonon, phonon Boltzmann transport with three-phonon scattering and randomly sampled four-phonon processes, after a fit of force constants to given forces (26 atoms, 234 three-phonon q-points): 6.8 min on 16 vCPUs (AMD EPYC).", "Together these used 6.8 vCPU-hours."]}}